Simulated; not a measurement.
{"formula": "Ge3Si13", "space_group": "P1", "property": "point defect", "of": {"defect": "B on Ge's site", "site": ["Ge", "1a", 0, 0, 0]}, "method": {"name": "r²SCAN supercell at one k-point, searched from several starting structures in PBEsol, corrected for its size, and set against HSE06's band edges", "program": "VASP 6.6.1, with our DFT code for the band edges and the permittivity, and pydefect 0.10.1 for the correction", "known_error": "Twenty-four acceptors' levels were 0.26 eV from measured ones on average, and mostly too deep; formation energies were 0.5 eV off for Schottky and Frenkel pairs, nearly all in halides, and a like calculation of neutral oxygen vacancies was 0.8 eV off."}, "notes": ["Only the nearest neighbours are listed, so longer bonds may be left out."], "values": {"host_band_gap_eV": 1.1, "stable_charges": [0, -1], "transition_levels": [{"charges": "0/-1", "above_valence_band_eV": 0.03, "below_conduction_band_eV": 1.07, "kind": "shallow acceptor"}], "formation_energy_with_fermi_level_at_valence_band_top_eV": {"0": 1.21, "-1": 1.24}, "formation_energy_with_fermi_level_in_mid_gap_eV": 0.69, "growth_for_these_energies": {"favours_the_defect": "most", "chemical_potentials_from_elements_at_0_K_eV": {"B": -0.06, "Ge": 0.0}, "in_equilibrium_with": ["elemental Ge", "elemental Si", "solid SiB₃ from the Materials Project"]}}, "structure": {"cell": {"a": 6.714, "b": 10.254, "c": 10.255, "alpha": 81.78, "beta": 70.9, "gamma": 83.74}, "sites": [["Ge", "1a", 0, 0, 0], ["Ge", "1a", 0.0008, 0.3736, 0.8759], ["Ge", "1a", 0.3724, 0.6059, 0.046], ["Ge", "1a", 0.5001, 0.8155, 0.062], ["Ge", "1a", 0.8728, 0.6735, 0.3581], ["Ge", "1a", 0.8739, 0.5506, 0.7305], ["Si", "1a", 0.0004, 0.2499, 0.2506], ["Si", "1a", -0.0003, 0.8787, 0.3754], ["Si", "1a", 0.0002, 0.755, 0.7478], ["Si", "1a", 0.0025, 0.498, 0.4966], ["Si", "1a", 0.3723, 0.8614, 0.2995], ["Si", "1a", 0.3725, 0.7369, 0.6708], ["Si", "1a", 0.3736, 0.1109, 0.5464], ["Si", "1a", 0.3746, 0.2329, 0.1717], ["Si", "1a", 0.3747, 0.4839, 0.4215], ["Si", "1a", 0.378, 0.9884, 0.9176], ["Si", "1a", 0.3794, 0.3597, 0.7941], ["Si", "1a", 0.4931, 0.6882, 0.4384], ["Si", "1a", 0.4962, 0.5636, 0.8082], ["Si", "1a", 0.499, 0.0631, 0.3134], ["Si", "1a", 0.5004, 0.1896, 0.9363], ["Si", "1a", 0.5008, 0.3127, 0.5613], ["Si", "1a", 0.5001, 0.4338, 0.1894], ["Si", "1a", 0.5002, 0.9393, 0.6854], ["Si", "1a", 0.8718, 0.1713, 0.857], ["Si", "1a", 0.8725, 0.0487, 0.2369], ["Si", "1a", 0.8722, 0.4203, 0.1126], ["Si", "1a", 0.8748, 0.2968, 0.4835], ["Si", "1a", 0.8739, 0.9249, 0.6084], ["Si", "1a", 0.8776, 0.7947, 0.982], ["Si", "1a", 0.9948, 0.6234, 0.1228], ["Si", "1a", 0.9994, 0.1264, 0.6239]], "relaxed_in": "r²SCAN", "starting_structure": "a calculated one from the Open Quantum Materials Database"}, "ground_state": {"method": "r²SCAN", "program": "our DFT code", "energy_above_hull_meV_per_atom": 5, "magnetic_order": "none"}, "notes_on_the_results": {"notes": ["Charges from +1 to −1 were calculated, in a supercell of 64 atoms whose images lie 10.3 Å apart. There, at one mean-value k-point, away from Γ, VASP relaxed ten defect structures with PBEsol, and then, with r²SCAN, the best at each charge that the defect held. A relaxation stops, often at its first step in the second functional, once it is predicted to gain under 4 meV more in the first or 8 meV in the second, and that gain is counted. One that runs out of steps may have up to 50 meV left. The size correction (after Kumagai and Oba) uses a static permittivity of 12.2. Of three sites it is on the one that is lowest at a charge of −1, by 0.06 and 0.10 eV in PBEsol. Its other charges were started only there, and on another site its levels may differ. Of the six sites that Ge has, only three were calculated.", "Aligned by the mean electrostatic potential, HSE06's valence-band top lies 0.24 eV below r²SCAN's, and its conduction-band bottom 0.10 eV above r²SCAN's, whose gap is 0.76 eV with the supercell's settings. Unless it is said below, a deep level stays put while those edges move, so its depth changes by that edge's shift.", "The level (0/−1) is shallow: no deeper state of its hole was found by a search that began in PBEsol, and a hydrogen-like model with a calculated band mass of 0.33 free-electron masses binds it by roughly 0.03 eV.", "At a charge of −1, it has 4 Si at 2.08 Å, where Ge had 4 Si at 2.40 Å.", "These energies put the crystal 5 meV per atom above its competing phases of other formulas, which is within the functional's error, so it is taken as level with them, which narrows the chemical potentials' range or fixes them.", "The remaining notes are on the crystal's structure and ground state.", "At its size, the gap in r²SCAN is typically 20 to 40% too narrow, by our tests, and can be under half the real one."]}, "run_times": {"this_property": ["Our DFT code, r²SCAN single point (32 atoms, 18 k-points): 2.0 min on 4 vCPUs (AMD EPYC 7R43).", "Our DFT code, HSE06 single point with band energies (32 atoms, 18 k-points, bands at 7 k-points): 9.7 min on 32 vCPUs (AMD EPYC).", "Our DFT code, r²SCAN single point with band energies (32 atoms, 40 k-points, bands at 4 k-points): 44 s on 4 vCPUs (AMD EPYC 9R45).", "Our DFT code, r²SCAN DFPT Γ-point phonons, permittivity and Born charges with their ground state (32 atoms, 40 k-points, 105-point k-mesh for the density and further k-points of its own for the field's response): 8.2 min on 16 vCPUs (AMD EPYC).", "pydefect, finite-size charge corrections, 9 runs: 2 to 4 s each on 4 vCPUs, summing to 22 s.", "Its runs, timed or not, include those on the perfect crystal, and any on an element, but not those behind its hull of competing phases."]}}